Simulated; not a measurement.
{"formula": "ErAu3", "space_group": "Pmmn", "property": "plasma frequency and Fermi velocity", "method": {"name": "r²SCAN", "program": "Our DFT code and BoltzTraP2 26.3.1", "known_error": "In our tests on 28 metals, its plasma frequencies missed the measured ones by 13% in the median and were mostly too high, most of all in the magnets Fe and FeSn, at 1.7 and 2.6 times the measured."}, "notes": ["BoltzTraP2 interpolated the bands from 588 irreducible k-points. The sums over the Fermi surface are at 300 K, without spin–orbit coupling. The plasma frequency is Drude's, unscreened. All electrons are taken to have one mean free path λ, which isn't calculated. Correlations that make electrons heavier are left out.", "The remaining notes are on the crystal's structure and ground state.", "Er is calculated as trivalent, with its 4f electrons held in the core, so their moment and levels are left out. Its PAW file is pslibrary's, regenerated with an added f projector that was set by agreement with VASP.", "The ground state's values with spin–orbit coupling are our DFT code's without it, plus the changes that VASP finds in r²SCAN, since our DFT code can't add it with our PAW files that hold 4f electrons in the core."], "caution": "The crystal's structure or ground state is in some doubt; see the notes after the results.", "values": {"plasma_frequency_eV": 4.85, "rms_fermi_velocity_1e5_m_per_s": 7.39, "resistivity_times_mean_free_path_1e-16_ohm_m2": 16.7, "lowest_plasma_frequency_eV": 4.44, "highest_plasma_frequency_eV": 5.06, "resistivity_times_mean_free_path_along_best_axis_1e-16_ohm_m2": 15.0, "resistivity_times_mean_free_path_along_worst_axis_1e-16_ohm_m2": 20.3}, "structure": {"origin_choice": 2, "cell": {"a": 4.98, "b": 6.097, "c": 5.09}, "sites": [["Er", "2a", 0.25, 0.25, 0.1557], ["Au", "2b", 0.25, 0.75, 0.1644], ["Au", "4e", 0.25, 0.506, 0.6614]], "relaxed_in": "r²SCAN", "starting_structure": "a calculated one from the Materials Project"}, "ground_state": {"method": "r²SCAN", "program": "our DFT code", "energy_above_hull_meV_per_atom": 0, "magnetic_order_without_4f_moments": "none"}, "notes_on_the_results": {"notes": ["The plasma frequency is 5.06 eV along a, 5.01 along b and 4.44 along c, with a root mean square of 4.85. On their own k-mesh, these sums have 0.32 states per eV and atom at the Fermi level.", "The resistivity times λ is 15.0 × 10⁻¹⁶ Ω m² along b, 15.6 along a and 20.3 along c, with a harmonic mean of 16.7.", "The remaining notes are on the crystal's structure and ground state.", "Learned potentials relaxed some other structures of this formula and put them higher, and DFT didn't calculate them, so one may still be lower."]}, "run_times": {"this_property": ["Our DFT code, r²SCAN single point with band energies (8 atoms, 300 k-points, bands at 96 k-points): 23 s on 4 vCPUs (AMD EPYC).", "Our DFT code, r²SCAN single point with band energies, 4 runs (8 atoms, 300 k-points): from 9 s (bands at 225 k-points) to 19 s (bands at 588 k-points) on 16 vCPUs (AMD EPYC), summing to 56 s.", "BoltzTraP2, band interpolation and Boltzmann transport, 3 runs (8 atoms, 5 bands): from 7 s (96 irreducible k-points) to 9 s (588 irreducible k-points) on 4 vCPUs (AMD EPYC), summing to 24 s.", "Together these used 18 vCPU-minutes."]}}